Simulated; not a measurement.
{"formula": "NaSb2F7·H2O", "space_group": "P2_1/c", "property": "effective masses", "method": {"name": "r²SCAN without spin–orbit coupling or phonons, as the bare bands' conductivity masses, averaged over each edge's carriers at 300 K", "program": "The DFT code and BoltzTraP2 26.3.1", "known_error": "We have no test on bands as narrow as its holes', whose masses depend strongly on the functional, and whose real carriers often hop as small polarons, while in our tests the electrons' masses of 12 semiconductors were 8% off HSE06's."}, "notes": ["A carrier's mass is the harmonic mean over directions.", "The distance to the next band is the least at one k-point, among the states within 0.1 eV of the edge.", "Spin–orbit coupling on its heavy atoms can change the masses markedly.", "The remaining notes are on the crystal's structure and ground state.", "The gap of a halide in r²SCAN is typically 25 to 35% too narrow, by our tests."], "values": {"electron_mass_mₑ": 2.3, "electron_masses_by_direction_mₑ": {"at 30° from a": 1.3, "along b": 3.0, "at 14° from [101]": 4.1}, "electron_density_of_states_mass_mₑ": 2.4, "effective_density_of_conduction_states_at_300_K_per_cm3": 9.6e+19, "conduction_bottom_at": "Γ", "distance_to_the_next_conduction_band_eV": 0.0, "hole_mass_mₑ": 3.5, "hole_masses_by_direction_mₑ": {"at 18° from [101]": 2.0, "along b": 3.3, "at 29° from [10−1]": 14}, "hole_density_of_states_mass_mₑ": 4.0, "effective_density_of_valence_states_at_300_K_per_cm3": 2e+20, "valence_top_at": "Γ", "distance_to_the_next_valence_band_eV": 0.0}, "structure": {"cell": {"a": 5.338, "b": 9.457, "c": 13.517, "beta": 96.22}, "sites": [["Na", "4e", 0.2383, 0.0615, 0.4249], ["Sb", "4e", 0.2161, 0.6638, 0.5236], ["Sb", "4e", 0.3779, 0.2006, 0.7086], ["O", "4e", 0.0623, 0.5035, 0.2127], ["H", "4e", 0.0388, 0.531, 0.7367], ["H", "4e", 0.1571, 0.5835, 0.2437], ["F", "4e", 0.008, 0.1766, 0.8727], ["F", "4e", 0.0915, 0.6461, 0.9888], ["F", "4e", 0.1061, 0.1035, 0.0615], ["F", "4e", 0.2953, 0.7137, 0.3199], ["F", "4e", 0.425, 0.5445, 0.7289], ["F", "4e", 0.4299, 0.1025, 0.5812], ["F", "4e", 0.4667, 0.7131, 0.1349]], "relaxed_in": "r²SCAN", "starting_structure": "a calculated one from the Materials Project"}, "ground_state": {"method": "r²SCAN", "program": "dft", "energy_above_hull_meV_per_atom": 0, "magnetic_order": "none"}, "run_times": {"this_property": ["r²SCAN single point with band energies, 7 runs (52 atoms, 16 k-points): from 9 s (bands at 1 k-point) to 2.4 min (bands at 320 k-points) on 16 vCPUs (AMD EPYC), summing to 8.0 min.", "BoltzTraP2, band interpolation and Boltzmann transport (52 atoms, 9 bands, 542 irreducible k-points): 11 s on 4 vCPUs (Intel Xeon).", "Together these used 2.1 vCPU-hours."]}}